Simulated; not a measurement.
{"formula": "MgGa2O4", "space_group": "Imma", "property": "electric field gradients and quadrupole couplings", "method": {"name": "r²SCAN", "program": "dft", "known_error": "In our tests on 74 crystals, 83 quadrupole couplings of various elements lay typically 10% from the measured ones, and within 25% four times in five, though small ones can be far off."}, "notes": ["The gradients are for atoms at rest. Vzz is the tensor's principal value of largest size. A coupling is the size of eQVzz/h, for the isotope's tabulated quadrupole moment Q (Stone, IAEA, INDC(NDS)-0833, 2021). A site's number counts its element's sites in the structure's order.", "The remaining notes are on the crystal's structure and ground state.", "The gap in r²SCAN is typically 20 to 30% too narrow, by our tests."], "caution": "Some of these results are doubtful; see the notes after them.", "structure": {"cell": {"a": 5.814, "b": 5.898, "c": 8.241}, "sites": [["Mg", "4c", 0.25, 0.25, 0.25], ["Ga", "4a", 0, 0, 0], ["Ga", "4e", 0, 0.25, 0.6347], ["O", "8h", 0, 0.009, 0.2375], ["O", "8i", 0.2359, 0.25, 0.0003]], "relaxed_in": "r²SCAN", "starting_structure": "a calculated one from the Materials Project"}, "values": {"sites": {"Mg": {"Vzz_1e21_V_per_m2": 0.52, "asymmetry": 0.8, "isotope": "25Mg", "quadrupole_coupling_size_MHz": 2.5, "highest_NQR_line_MHz": 0.683}, "Ga1": {"Vzz_1e21_V_per_m2": -3.75, "asymmetry": 0.03, "Vzz_axis": "towards a neighbouring O", "isotope": "69Ga", "quadrupole_coupling_size_MHz": 15.5, "highest_NQR_line_MHz": 7.75}, "Ga2": {"Vzz_1e21_V_per_m2": -1.79, "asymmetry": 0.98, "isotope": "69Ga", "quadrupole_coupling_size_MHz": 7.38, "highest_NQR_line_MHz": 4.24}, "O1": {"Vzz_1e21_V_per_m2": 8.2, "asymmetry": 0.56, "isotope": "17O", "quadrupole_coupling_size_MHz": 5.08, "highest_NQR_line_MHz": 1.44}, "O2": {"Vzz_1e21_V_per_m2": 6.85, "asymmetry": 0.9, "isotope": "17O", "quadrupole_coupling_size_MHz": 4.24, "highest_NQR_line_MHz": 1.14}}}, "ground_state": {"method": "r²SCAN", "program": "dft", "energy_above_hull_meV_per_atom": 6, "magnetic_order": "none"}, "notes_on_the_results": {"notes": ["By Löwdin's projections, Ga1's p orbital along the axis of Vzz holds 0.46 electrons, and the two across it 0.44 each on average; Ga2's p orbital along the axis of Vzz holds 0.42 electrons, and the two across it 0.42 each on average. These counts move charge from anions to cations, so they compare only between sites with like neighbours, and to about 0.03 electron. In our tests an imbalance of under 0.2 electron followed the gradient poorly.", "Where the asymmetry is near 1, Vzz's sign and axis say little.", "The remaining notes are on the crystal's structure and ground state.", "The crystal lies 6 meV per atom above another structure of this formula, one from OQMD in space group P4_122."]}, "run_times": {"this_property": ["r²SCAN single point with electric field gradients (14 atoms, 300 k-points): 11 s on 4 vCPUs (Intel Xeon).", "r²SCAN single point (14 atoms, 300 k-points): 15 s on 4 vCPUs (Intel Xeon).", "Together these used 1.7 vCPU-minutes."]}}